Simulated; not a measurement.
{"material": "amorphous B₀.₅Ga₀.₅O₁.₂₉N₀.₁₄ on InGaP₂", "family": "amorphous insulators on silicon, germanium and other cubic channels", "design": {"channel": "InGaP2", "host": "Ga", "guest": "B", "share": 0.5, "nitrogen": 0.1}, "what": "one cell of amorphous B₀.₅Ga₀.₅O₁.₂₉N₀.₁₄", "formula": "Ga27B27N8O69", "method": "Quenched from the melt with the learned potential PET-MAD, which also gave the vibrations, and relaxed with its cell in r²SCAN (our DFT code). The gap with vibrations is from one snapshot, so its difference from the gap at rest is noisy. A gap is at Γ. It passes over one filled level for every 20 anions, and up to as many empty ones that are spread over fewer than ten atoms. The optical permittivity is from r²SCAN in VASP.", "check_against_measurements": {"summary": "This method failed its check, against internal photoemission from one group on 12 channels and photoemission from seven groups on silicon. Between channels, a change in the insulator's conduction edge over the channel's valence edge was 0.68 eV off (root mean square), where 0.5 was allowed and predicting no change gives 0.70. A change of insulator was 0.69 eV off for electrons, against 0.64, and 0.87 for holes, against 0.92. Without silica, both were about twice as far off as predicting no change. Against internal photoemission, the conduction edges of insulators other than silica lay 0.5 eV too low on silicon, on average, and 0.5 eV too high on germanium. Barriers for holes were 0.7 eV too high on average, and Al₂O₃'s and HfO₂'s on silicon 0.9 to 2.3 eV too high. Nine of the alloy channels weren't compared, SiGe among them. The channel's gap, which the barrier for electrons subtracts, is unchecked, as are the density, the permittivity and the bonds.", "properties": {}}, "caveats": ["By our own rule, a cell is partly crystallised if its cations' strongest Bragg peak is over half a perfect crystal's. Glassy ones have 0.15 to 0.4 of it, and some lie between.", "The hybrid's gaps of these glasses can miss those of real films by about 2 eV either way. Silica's is 9.9 eV against a measured 8.9 (Afanas'ev and Stesmans, 2000)."], "quench_ps": 14.7, "partly_crystallised": false, "density_g_cm3": 3.27, "optical_permittivity_zz": 2.671, "gap_ev": {"r2scan": 3.406, "hse06": 4.449, "dielectric_dependent_pbe0": 6.354, "dielectric_dependent_pbe0_with_vibrations": 6.114}, "cations": {"B": {"anions_around": 3.037, "median_bond_angstrom": 1.388}, "Ga": {"anions_around": 4.259, "median_bond_angstrom": 1.883}}, "largest_force_left_ev_angstrom": 0.045, "structure_from_learned_potential": {"lattice_angstrom": [[12.021, 0.0, 0.0], [0.0, 12.021, 0.0], [0.0, 0.0, 12.021]], "sites_fractional": [["O", 0.5654, 0.1813, 0.1276], ["O", 0.6251, 0.877, 0.0953], ["B", 0.4069, 0.7324, 0.8413], ["O", 0.4646, 0.6768, 0.0816], ["O", 0.0412, 0.2241, 0.9995], ["Ga", 0.5178, 0.1871, 0.9896], ["O", 0.902, 0.837, 0.9126], ["O", 0.4495, 0.693, 0.7469], ["O", 0.7859, 0.2608, 0.045], ["B", 0.2836, 0.4892, 0.5042], ["O", 0.6814, 0.7118, 0.7876], ["B", 0.1609, 0.1568, 0.3005], ["O", 0.4812, 0.3261, 0.9351], ["B", 0.6451, 0.5792, 0.5291], ["O", 0.0997, 0.436, 0.1491], ["B", 0.1726, 0.7324, 0.3146], ["O", 0.5339, 0.9434, 0.7178], ["Ga", 0.1944, 0.8121, 0.9226], ["B", 0.8136, 0.3209, 0.3488], ["O", 0.4241, 0.1815, 0.7079], ["B", 0.1183, 0.3992, 0.8119], ["B", 0.8326, 0.319, 0.9543], ["B", 0.8336, 0.926, 0.9041], ["B", 0.0745, 0.2021, 0.8896], ["O", 0.9757, 0.9528, 0.1413], ["O", 0.2921, 0.2659, 0.6065], ["B", 0.209, 0.4597, 0.1616], ["O", 0.8676, 0.3797, 0.6885], ["O", 0.0719, 0.0835, 0.2889], ["Ga", 0.582, 0.6853, 0.336], ["B", 0.5183, 0.6158, 0.0017], ["O", 0.515, 0.7958, 0.4103], ["O", 0.3193, 0.2844, 0.0758], ["O", 0.8084, 0.8441, 0.15], ["O", 0.2021, 0.1826, 0.4009], ["N", 0.2799, 0.5285, 0.0891], ["O", 0.3029, 0.6988, 0.8827], ["O", 0.369, 0.8098, 0.211], ["Ga", 0.4921, 0.8281, 0.0561], ["B", 0.8729, 0.9212, 0.1966], ["Ga", 0.0467, 0.4594, 0.5892], ["Ga", 0.4035, 0.4131, 0.0488], ["O", 0.5, 0.4149, 0.17], ["Ga", 0.4289, 0.5856, 0.6462], ["O", 0.4733, 0.8123, 0.8964], ["Ga", 0.9213, 0.206, 0.5484], ["B", 0.6573, 0.6271, 0.8581], ["N", 0.8541, 0.0326, 0.9564], ["O", 0.037, 0.9483, 0.637], ["O", 0.077, 0.0945, 0.8632], ["O", 0.0383, 0.3039, 0.5513], ["O", 0.0989, 0.9266, 0.4511], ["O", 0.1375, 0.4477, 0.9172], ["O", 0.6078, 0.1408, 0.869], ["B", 0.4318, 0.0672, 0.4174], ["Ga", 0.0955, 0.93, 0.242], ["O", 0.0977, 0.2853, 0.8145], ["O", 0.8572, 0.2227, 0.4028], ["O", 0.6674, 0.7245, 0.2192], ["O", 0.2493, 0.0829, 0.6769], ["Ga", 0.5412, 0.4352, 0.8454], ["N", 0.8092, 0.267, 0.8509], ["Ga", 0.8349, 0.5423, 0.4793], ["O", 0.4171, 0.0795, 0.9243], ["Ga", 0.9212, 0.1006, 0.328], ["B", 0.8424, 0.2806, 0.7377], ["Ga", 0.9563, 0.716, 0.8478], ["O", 0.2983, 0.5753, 0.5722], ["Ga", 0.2045, 0.5882, 0.9607], ["Ga", 0.7584, 0.1211, 0.8798], ["N", 0.7585, 0.3061, 0.2416], ["O", 0.233, 0.959, 0.1955], ["B", 0.3173, 0.1689, 0.6672], ["O", 0.0918, 0.6895, 0.9274], ["O", 0.2617, 0.9612, 0.9081], ["O", 0.3631, 0.986, 0.4111], ["O", 0.2198, 0.6382, 0.2799], ["O", 0.8996, 0.4093, 0.9738], ["O", 0.2363, 0.7926, 0.4038], ["O", 0.9696, 0.069, 0.4911], ["N", 0.6719, 0.5109, 0.8321], ["Ga", 0.037, 0.3825, 0.0248], ["O", 0.7262, 0.5298, 0.5933], ["B", 0.089, 0.8389, 0.6697], ["B", 0.8153, 0.2492, 0.156], ["B", 0.2676, 0.2852, 0.1739], ["Ga", 0.604, 0.3019, 0.2076], ["O", 0.0799, 0.783, 0.2791], ["N", 0.9655, 0.5868, 0.5501], ["N", 0.9059, 0.6054, 0.7548], ["O", 0.8515, 0.972, 0.2954], ["O", 0.6924, 0.6131, 0.4273], ["B", 0.5381, 0.2572, 0.4425], ["Ga", 0.7917, 0.5046, 0.7375], ["N", 0.4965, 0.1511, 0.4245], ["B", 0.0337, 0.9822, 0.5295], ["O", 0.548, 0.3327, 0.3527], ["O", 0.9018, 0.1749, 0.178], ["B", 0.2894, 0.8772, 0.1375], ["O", 0.8455, 0.1845, 0.6743], ["O", 0.2701, 0.3886, 0.2384], ["O", 0.7362, 0.9359, 0.8394], ["B", 0.9572, 0.6475, 0.6574], ["Ga", 0.9531, 0.0881, 0.0549], ["O", 0.1377, 0.8648, 0.7804], ["O", 0.1776, 0.4444, 0.4876], ["B", 0.6964, 0.8137, 0.1586], ["O", 0.5374, 0.591, 0.5441], ["O", 0.447, 0.4427, 0.7184], ["Ga", 0.6158, 0.8471, 0.7991], ["O", 0.5633, 0.3009, 0.5447], ["O", 0.3815, 0.9414, 0.0637], ["O", 0.1245, 0.4592, 0.7202], ["Ga", 0.503, 0.0706, 0.7815], ["O", 0.0067, 0.752, 0.6851], ["Ga", 0.1714, 0.0128, 0.7829], ["Ga", 0.3463, 0.6478, 0.1886], ["O", 0.4532, 0.5945, 0.2974], ["Ga", 0.3862, 0.8439, 0.3626], ["O", 0.2026, 0.1989, 0.2043], ["B", 0.3522, 0.9959, 0.9663], ["O", 0.3704, 0.4242, 0.4609], ["O", 0.8362, 0.4167, 0.3991], ["Ga", 0.4381, 0.3301, 0.617], ["B", 0.1699, 0.8431, 0.4869], ["O", 0.4645, 0.5289, 0.9515], ["O", 0.231, 0.7991, 0.0714], ["O", 0.6158, 0.6559, 0.964], ["Ga", 0.1822, 0.2898, 0.498], ["O", 0.1746, 0.8081, 0.5911], ["Ga", 0.4389, 0.4432, 0.3183]]}, "structure_after_r2scan": {"lattice_angstrom": [[12.003, -0.113, -0.407], [-0.113, 11.97, 0.14], [-0.407, 0.14, 11.999]], "sites_fractional": [["O", 0.5488, 0.1791, 0.139], ["O", 0.6287, 0.8818, 0.0981], ["B", 0.4016, 0.7361, 0.8433], ["O", 0.4668, 0.6793, 0.0823], ["O", 0.0452, 0.2166, 0.9925], ["Ga", 0.5141, 0.1852, 0.9947], ["O", 0.9108, 0.8453, 0.9018], ["O", 0.4438, 0.6995, 0.7513], ["O", 0.7721, 0.259, 0.0369], ["B", 0.2841, 0.4959, 0.4985], ["O", 0.6784, 0.7169, 0.7984], ["B", 0.1717, 0.1583, 0.2989], ["O", 0.4831, 0.3275, 0.94], ["B", 0.6402, 0.578, 0.5359], ["O", 0.1068, 0.4243, 0.1439], ["B", 0.1766, 0.7275, 0.3137], ["O", 0.521, 0.9459, 0.7197], ["Ga", 0.1957, 0.8113, 0.9244], ["B", 0.8108, 0.3152, 0.3442], ["O", 0.4228, 0.1857, 0.7101], ["B", 0.1162, 0.3984, 0.8069], ["B", 0.8236, 0.3095, 0.9455], ["B", 0.8377, 0.9297, 0.9009], ["B", 0.0675, 0.1977, 0.8802], ["O", 0.9793, 0.9516, 0.1423], ["O", 0.2874, 0.2748, 0.6091], ["B", 0.2153, 0.4553, 0.1576], ["O", 0.8654, 0.3797, 0.6955], ["O", 0.0802, 0.0865, 0.2821], ["Ga", 0.5815, 0.689, 0.338], ["B", 0.5196, 0.6193, 0.0059], ["O", 0.5263, 0.7993, 0.4152], ["O", 0.3147, 0.29, 0.0694], ["O", 0.8133, 0.8382, 0.1517], ["O", 0.2063, 0.1934, 0.4005], ["N", 0.2806, 0.5288, 0.0872], ["O", 0.2996, 0.6989, 0.8817], ["O", 0.3781, 0.8113, 0.2186], ["Ga", 0.4926, 0.8325, 0.0586], ["B", 0.8783, 0.9197, 0.1952], ["Ga", 0.0532, 0.4658, 0.5808], ["Ga", 0.4048, 0.4164, 0.0464], ["O", 0.5021, 0.4198, 0.1721], ["Ga", 0.4297, 0.5924, 0.65], ["O", 0.4681, 0.8182, 0.8998], ["Ga", 0.9251, 0.204, 0.5453], ["B", 0.6594, 0.6292, 0.8687], ["N", 0.8516, 0.03, 0.963], ["O", 0.0477, 0.9447, 0.6286], ["O", 0.0613, 0.0922, 0.8477], ["O", 0.0373, 0.3098, 0.5461], ["O", 0.1075, 0.9266, 0.4452], ["O", 0.1316, 0.4468, 0.9127], ["O", 0.5988, 0.1288, 0.8847], ["B", 0.4377, 0.0646, 0.4287], ["Ga", 0.1016, 0.9282, 0.2452], ["O", 0.0909, 0.285, 0.8079], ["O", 0.8639, 0.2193, 0.3954], ["O", 0.6696, 0.728, 0.2278], ["O", 0.2424, 0.0914, 0.683], ["Ga", 0.5422, 0.4383, 0.8526], ["N", 0.8001, 0.2549, 0.8422], ["Ga", 0.8231, 0.5304, 0.4852], ["O", 0.4037, 0.0832, 0.9248], ["Ga", 0.9309, 0.104, 0.3214], ["B", 0.8401, 0.2755, 0.7334], ["Ga", 0.9542, 0.7211, 0.8408], ["O", 0.2999, 0.5829, 0.5646], ["Ga", 0.2014, 0.5873, 0.9563], ["Ga", 0.7484, 0.1096, 0.8772], ["N", 0.7553, 0.3006, 0.2343], ["O", 0.2356, 0.9528, 0.1941], ["B", 0.3132, 0.1768, 0.6715], ["O", 0.0899, 0.6907, 0.9267], ["O", 0.2434, 0.9678, 0.9204], ["O", 0.3663, 0.9829, 0.4215], ["O", 0.2246, 0.637, 0.2783], ["O", 0.8963, 0.3979, 0.9654], ["O", 0.2419, 0.7888, 0.4066], ["O", 0.9868, 0.0746, 0.4848], ["N", 0.6755, 0.5138, 0.8431], ["Ga", 0.0373, 0.3747, 0.0167], ["O", 0.7189, 0.5175, 0.5984], ["B", 0.0949, 0.8316, 0.6647], ["B", 0.809, 0.2485, 0.1484], ["B", 0.2776, 0.2822, 0.1713], ["Ga", 0.5983, 0.3014, 0.2127], ["O", 0.0823, 0.7785, 0.2778], ["N", 0.9583, 0.5845, 0.55], ["N", 0.8992, 0.6085, 0.7514], ["O", 0.8589, 0.9738, 0.2901], ["O", 0.6847, 0.6075, 0.4332], ["B", 0.5393, 0.258, 0.4514], ["Ga", 0.7887, 0.4997, 0.7462], ["N", 0.5049, 0.1482, 0.4351], ["B", 0.0462, 0.9829, 0.5214], ["O", 0.5468, 0.3317, 0.3575], ["O", 0.9041, 0.1822, 0.1721], ["B", 0.2961, 0.8747, 0.142], ["O", 0.8508, 0.1835, 0.6667], ["O", 0.282, 0.3849, 0.2376], ["O", 0.7367, 0.9415, 0.8303], ["B", 0.9533, 0.6443, 0.6556], ["Ga", 0.9561, 0.0907, 0.0578], ["O", 0.1493, 0.8603, 0.774], ["O", 0.176, 0.4516, 0.4786], ["B", 0.7001, 0.8146, 0.163], ["O", 0.5382, 0.6049, 0.5554], ["O", 0.4483, 0.4475, 0.7191], ["Ga", 0.6094, 0.8495, 0.7999], ["O", 0.5607, 0.3062, 0.5529], ["O", 0.3823, 0.9434, 0.0683], ["O", 0.1312, 0.461, 0.7166], ["Ga", 0.4895, 0.0685, 0.788], ["O", 0.0081, 0.7495, 0.682], ["Ga", 0.1594, 0.0133, 0.7779], ["Ga", 0.3445, 0.6523, 0.184], ["O", 0.4535, 0.5951, 0.2983], ["Ga", 0.3922, 0.844, 0.371], ["O", 0.2243, 0.1893, 0.2057], ["B", 0.3422, 0.0002, 0.9722], ["O", 0.3707, 0.4291, 0.464], ["O", 0.8196, 0.4083, 0.402], ["Ga", 0.4345, 0.3415, 0.6108], ["B", 0.1746, 0.8376, 0.4841], ["O", 0.4642, 0.5324, 0.9516], ["O", 0.2431, 0.7898, 0.0741], ["O", 0.619, 0.6562, 0.9728], ["Ga", 0.1769, 0.296, 0.4949], ["O", 0.1736, 0.7969, 0.5873], ["Ga", 0.4389, 0.4427, 0.3174]]}, "run_times": ["r²SCAN and HSE06 on the channel's crystal in our DFT code (8 atoms): 85 s on 16 vCPUs (Intel Xeon).", "melt, quench and vibrations of the glass with PET-MAD, 6 runs (131 atoms): 3,171 to 3,318 s each on 4 vCPUs (AMD EPYC).", "r²SCAN relaxation of the glass in our DFT code, 6 runs (131 atoms): 313 to 1,326 s each on 16 vCPUs (Intel Xeon).", "levels of the glass in our DFT code, once with HSE06 and twice with dielectric-dependent PBE0, 6 runs (131 atoms): 345 to 1,066 s each on 16 vCPUs (AMD EPYC, Intel Xeon).", "melt and quench of the insulator on the channel with PET-MAD, 10 runs (265 atoms): 756 to 1,950 s each on 16 vCPUs (AMD EPYC, Intel Xeon).", "r²SCAN relaxation of the stack in our DFT code, 10 runs (265 atoms): 202 to 1,606 s each on 16 vCPUs (AMD EPYC, Intel Xeon)."]}